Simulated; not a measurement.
{"formula": "CaY2Co", "space_group": "P4/mmm", "property": "relaxed structure and formation energy", "method": {"name": "r²SCAN", "program": "dft", "known_error": "On magnetic metals in our tests, it missed measured formation enthalpies by 0.08 eV per atom and volumes by 2% on average. Its competing phases and elements may have used any of our builds. Put on one zero, their energies agreed within 0.13 meV per atom in nine of ten, but about one magnetic run in fifty ended in another state."}, "notes": ["A learned potential took the relaxation's first steps, and DFT finished it. No distortion of lower symmetry was looked for, except any that an order of spins or orbitals brings, so the crystal may be unstable against one.", "The hull is built from a list of measured and predicted phases of these elements, in the same method. Most of those were relaxed by a learned potential and then loosely by DFT, which in a few left the potential's cell as it was.", "In our tests the cohesive energies of 22 transition metals missed by 0.4 eV per atom on average, and a compound carries its elements' errors in proportion.", "The states at the Fermi level are averaged over about 0.1 eV.", "Our list of phases has no other structure of this formula, so none was compared.", "r²SCAN puts the magnetic metals Cr, Fe and Co too low in energy beside many of their compounds, so one that has been made can seem unstable, most of all where that element is among its competing phases. In our tests, the formation energies of CoSb, Co₂P, Zr₂Co, HfCo₂, FeGe, FeSi and Cr₃Si lay about 0.1 to 0.2 eV per atom above measured ones, but those of Pt's alloys with Cr or Fe (CrPt₃, FePt, FePt₃ and Fe₃Pt) lay about as far below.", "r²SCAN can give a metal moments that are too large, or that the real one lacks, and can choose the wrong order."], "structure": {"cell": {"a": 3.475, "c": 9.352}, "sites": [["Ca", "1a", 0, 0, 0], ["Y", "2h", 0.5, 0.5, 0.3278], ["Co", "1b", 0, 0, 0.5]], "relaxed_in": "r²SCAN", "before_relaxation": {"source": "a calculated one from the Alexandria database", "space_group": "P4/mmm", "cell": {"a": 3.439, "c": 9.371}, "sites": [["Ca", "1a", 0, 0, 0], ["Y", "2h", 0.5, 0.5, 0.3287], ["Co", "1b", 0, 0, 0.5]]}}, "values": {"formation_energy_eV_per_atom": -0.043, "energy_above_hull_meV_per_atom": 15, "cohesive_energy_eV_per_atom": 3.81, "band_gap_eV": 0.0, "states_at_fermi_level_per_eV_per_atom": 0.51, "unenhanced_sommerfeld_coefficient_mJ_per_K2_per_mol_of_atoms": 1.19, "density_g_per_cm3": 4.07, "volume_Å3_per_atom": 28.24, "magnetic_order": "antiferromagnetic", "kind_of_order_is_decided_in_this_method": true, "net_moment_μB_per_formula_unit": 0.0, "dimensions_of_bonding": 3, "is_polar": false, "nearest_neighbours_Å": {"Y–Co": 2.94, "Ca–Ca": 3.48}, "neighbours": {"Ca": "4 Ca at 3.48 Å and 8 Y at 3.93 Å [cuboctahedron]", "Y": "4 Co at 2.94 Å, 5 Y (1 at 3.22 and 4 at 3.48 Å) and 4 Ca at 3.93 Å", "Co": "8 Y at 2.94 Å [cube]"}, "shortest_distances_of_other_pairs_Å": {"Co–Co": 3.48}, "lowest_mixture_of_other_formulas": [{"formula": "YCo", "space_group": "R-3m", "share_of_atoms": 0.5, "formation_energy_eV_per_atom": -0.116, "structure_is_from": "the Materials Project"}, {"formula": "Ca", "share_of_atoms": 0.25}, {"formula": "Y", "share_of_atoms": 0.25}], "energy_above_that_mixture_meV_per_atom": 15}, "notes_on_the_results": {"notes": ["The formation energy is relative to fcc Ca, hcp Y (ferromagnetic in r²SCAN, unlike the real metal; the moments lower that metal by about 40 meV per Y atom) and ferromagnetic fcc Co (lower in r²SCAN than its usual form)."]}, "run_times": {"relaxation_and_ground_state": ["The learned potential PET-OMat, first guess at the structure, which DFT may not use (4 atoms): 15 s on 4 vCPUs (AMD EPYC).", "r²SCAN single point, 10 runs: from 7 s (4 atoms, 384 k-points, light settings) to 62 s (8 atoms, 256 k-points, spin-polarised, light settings) on 4 vCPUs (Intel Xeon), summing to 3.7 min.", "r²SCAN single point, 5 runs (spin-polarised): from 12 s (16 atoms, 128 k-points, light settings) to 2.1 min (16 atoms, 484 k-points) on 16 vCPUs (Intel Xeon), summing to 3.4 min.", "r²SCAN relaxation (4 atoms, 384 k-points, spin-polarised, 5 steps): 20 s on 4 vCPUs (Intel Xeon).", "r²SCAN relaxation, 5 runs (spin-polarised): from 19 s (8 atoms, 162 k-points, 5 steps) to 76 s (8 atoms, 968 k-points, 4 steps) on 16 vCPUs (Intel Xeon), summing to 3.5 min.", "r²SCAN single point with band energies (16 atoms, 484 k-points, bands at 86 k-points, spin-polarised): 2.1 min on 16 vCPUs (Intel Xeon).", "Together these used 2.7 vCPU-hours."]}}